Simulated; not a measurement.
{"formula": "LuPO4", "space_group": "I4_1/a", "property": "Bader charges", "method": {"name": "r²SCAN, with Bader's analysis of the density", "program": "our DFT code", "known_error": "In our tests on over 100 crystals, our DFT code's and VASP's mean charges of an element differed by 0.01 e in the median, and by about 0.3 e at most, in perchlorates, where our DFT code's match a calculation with all the electrons."}, "notes": ["A Bader charge is not an oxidation state: in a salt it's usually smaller, and in an alloy it also counts how the atoms share the space.", "Our own script averages the atoms' charges, and gives any maximum of the density on a bond between two like atoms of a non-metal or metalloid to those atoms.", "The remaining notes are on the crystal's structure and ground state.", "A real form can lie above another if it is made at high pressure or temperature. DFT can also misrank two forms, as r²SCAN puts rutile above anatase, and hcp Co above bcc.", "The gap in r²SCAN is typically 20 to 30% too narrow, by our tests."], "values": {"mean_charges_e": {"Lu": 2.33, "P": 3.88, "O": -1.55}, "mean_basin_volumes_Å3": {"Lu": 11.4, "P": 2.6, "O": 12.1}}, "structure": {"origin_choice": 2, "cell": {"a": 4.763, "c": 11.003}, "sites": [["Lu", "4a", 0, 0.25, 0.125], ["P", "4b", 0, 0.25, 0.625], ["O", "16f", 0.1295, 0.0065, 0.6994]], "relaxed_in": "r²SCAN", "starting_structure": "a calculated one from the Materials Project"}, "ground_state": {"method": "r²SCAN", "program": "our DFT code", "energy_above_hull_meV_per_atom": 78, "magnetic_order": "none"}, "notes_on_the_results": {"notes": ["The remaining notes are on the crystal's structure and ground state.", "The crystal lies 78 meV per atom above another structure of this formula, a measured one (COD 9013507) in space group I4_1/amd."]}, "run_times": {"this_property": ["Our DFT code, r²SCAN single point with Bader charges (12 atoms, 288 k-points): 12 s on 4 vCPUs (AMD EPYC)."]}}